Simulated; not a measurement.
{"formula": "Ti(IO3)4", "space_group": "P-1", "property": "electric field gradients and quadrupole couplings", "method": {"name": "r²SCAN", "program": "dft", "known_error": "In our tests on 74 crystals, 83 quadrupole couplings of various elements lay typically 10% from the measured ones, and within 25% four times in five, though small ones can be far off."}, "notes": ["The gradients are for atoms at rest. Vzz is the tensor's principal value of largest size. A coupling is the size of eQVzz/h, for the isotope's tabulated quadrupole moment Q (Stone, IAEA, INDC(NDS)-0833, 2021). A site's number counts its element's sites in the structure's order.", "Spin–orbit coupling is left out, which can move the gradients at and beside I. In our tests it moved some heavy elements' by next to nothing, and Bi's in Bi₂Se₃ by over half.", "The remaining notes are on the crystal's structure and ground state.", "The gap in r²SCAN is typically 20 to 30% too narrow, by our tests."], "caution": "Some of these results are doubtful; see the notes after them.", "structure": {"cell": {"a": 5.38, "b": 6.813, "c": 7.521, "alpha": 89.91, "beta": 75.39, "gamma": 77.88}, "sites": [["Ti", "1a", 0, 0, 0], ["I", "2i", 0.0761, 0.3149, 0.3216], ["I", "2i", 0.4818, 0.2611, 0.7768], ["O", "2i", 0.0621, 0.738, 0.872], ["O", "2i", 0.1551, 0.4423, 0.6124], ["O", "2i", 0.262, 0.9036, 0.1304], ["O", "2i", 0.2751, 0.0743, 0.7991], ["O", "2i", 0.3389, 0.8005, 0.4557], ["O", "2i", 0.3483, 0.4045, 0.1828]], "relaxed_in": "r²SCAN", "starting_structure": "a calculated one from the Open Quantum Materials Database"}, "values": {"sites": {"Ti": {"Vzz_1e21_V_per_m2": 1.47, "asymmetry": 0.97, "isotope": "49Ti", "quadrupole_coupling_size_MHz": 8.75, "highest_NQR_line_MHz": 1.69}, "I1": {"Vzz_1e21_V_per_m2": -56.8, "asymmetry": 0.29, "Vzz_axis": "at 52° to its shortest bond (to O)", "isotope": "127I", "quadrupole_coupling_size_MHz": 945, "highest_NQR_line_MHz": 279}, "I2": {"Vzz_1e21_V_per_m2": -57.2, "asymmetry": 0.44, "Vzz_axis": "at 38° to its shortest bond (to O)", "isotope": "127I", "quadrupole_coupling_size_MHz": 952, "highest_NQR_line_MHz": 276}, "O1": {"Vzz_1e21_V_per_m2": 13.1, "asymmetry": 0.1, "isotope": "17O", "quadrupole_coupling_size_MHz": 8.11, "highest_NQR_line_MHz": 2.43}, "O2": {"Vzz_1e21_V_per_m2": 14.9, "asymmetry": 0.49, "isotope": "17O", "quadrupole_coupling_size_MHz": 9.22, "highest_NQR_line_MHz": 2.65}, "O3": {"Vzz_1e21_V_per_m2": 12.8, "asymmetry": 0.14, "isotope": "17O", "quadrupole_coupling_size_MHz": 7.94, "highest_NQR_line_MHz": 2.37}, "O4": {"Vzz_1e21_V_per_m2": 13.5, "asymmetry": 0.17, "isotope": "17O", "quadrupole_coupling_size_MHz": 8.38, "highest_NQR_line_MHz": 2.5}, "O5": {"Vzz_1e21_V_per_m2": 15.8, "asymmetry": 0.21, "isotope": "17O", "quadrupole_coupling_size_MHz": 9.78, "highest_NQR_line_MHz": 2.91}, "O6": {"Vzz_1e21_V_per_m2": 14.1, "asymmetry": 0.32, "isotope": "17O", "quadrupole_coupling_size_MHz": 8.7, "highest_NQR_line_MHz": 2.56}}}, "ground_state": {"method": "r²SCAN", "program": "dft", "energy_above_hull_meV_per_atom": 0, "magnetic_order": "none"}, "notes_on_the_results": {"notes": ["By Löwdin's projections, I1's p orbital along the axis of Vzz holds 1.14 electrons, and the two across it 0.83 each on average; I2's p orbital along the axis of Vzz holds 1.09 electrons, and the two across it 0.84 each on average. These counts move charge from anions to cations, so they compare only between sites with like neighbours, and to about 0.03 electron. In our tests such counts followed large changes of a gradient, but not always those of about 10%.", "Where the asymmetry is near 1, Vzz's sign and axis say little."]}, "run_times": {"this_property": ["r²SCAN single point with electric field gradients (17 atoms, 168 k-points): 12 s on 16 vCPUs (AMD EPYC).", "r²SCAN single point (17 atoms, 168 k-points): 17 s on 16 vCPUs (AMD EPYC).", "Together these used 7.7 vCPU-minutes."]}}